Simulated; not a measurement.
{"property": "formation energy and charge levels of a defect in a 2D semiconductor or insulator", "host": "monolayer ZrSe₂ (1T)", "formula": "ZrSe2", "defect": "Ti on a site of Se", "symbol": "Ti_Se", "series": ["Atoms on a site of Se, in monolayer ZrSe₂, with what is put in changing", "Monolayers with Ti on the site of an anion, with the host changing"], "method": "Plane-wave PAW DFT in our DFT code, on a free-standing monolayer that repeats only in its plane, with no symmetry and no vibrations. r²SCAN+rVV10 made 107 rough relaxations in a cell of 36 sites at one k-point, from different sites, remade bonds, random moves and net spins, and from the lowest neutral shapes among 120 relaxations in a learned potential. The search had no starts from the learned potential PET-MAD. In 3,051 other cases its starts gave a neutral form over 0.1 eV (4% of a typical gap) below the other first starts' in 1.0%, and such a form of another defect in 2.4%. That test covered only neutral states. r²SCAN+rVV10 relaxed the lowest few at each charge in the main cell of 108 sites at Γ, and HSE06, which has no dispersion here, relaxed the lowest few of those, and each charge's shape at the next. r²SCAN+rVV10 also tried HSE06's lowest. rev-vdW-DF2 relaxed only r²SCAN+rVV10's lowest, or failing that HSE06's. Each of these three functionals has its own lattice, which is held. Forces were brought under 0.025 eV/Å. The charges from −2 to +2 were tried. The screened hybrid is a single point on HSE06's structure. It is r²SCAN with a share of exact exchange that follows the sheet's calculated screening, from 7% at short range to 100% at long range. Spin–orbit coupling is only in the values that name it, which are single points with any moment along the normal. Each listed charge's lowest state in the main cell was tested by our DFT code's search for lower electronic states. A charged cell is corrected to a lone defect by our own form of the dielectric-slab correction (after Komsa and others, Phys. Rev. X 4, 031044), with r²SCAN+rVV10's static polarisabilities and the far atoms' potentials.", "lab_check_and_known_error": "This kind missed its lab check for levels, sites and ionisation energies, and passed it for the type of doping. The levels were measured by tunnelling in Mo and W dichalcogenides on substrates, while these sheets are free, and are themselves uncertain by 0.1 to 0.35 eV. With spin–orbit shifts added, HSE06's one-electron levels missed 21 measured depths by 0.30 eV on average (14% of the gap, against a mark of 10%), mostly by being shallower, and ordered 87% of clearly different pairs rightly. Its charge transition levels missed 12 by 0.29 eV (15%), the screened hybrid's by 0.27 (14%), and both ordered only 55% rightly. HSE06 had the measured type of doping in 24 of 26 cases, and the site, shape or spin in 10 of 14, some of them measured on thicker crystals, and two hosts' ionisation energies missed by 3% on average. Before doubtful measurements were set aside those were 25 of 29, 10 of 15 and, for three hosts, 6%. No formation energy was checked against a measurement. In r²SCAN+rVV10, and mostly in Mo and W dichalcogenides, a cell about twice as large moved formation energies and levels by 0.02 eV on average (under 1% of the mean energy or gap), though a shallow carrier's can move by 0.2. In that functional VASP repeated 49 formation energies to 0.02 eV on average (0.7% of their mean size), and 99 levels to under 0.01 eV (0.3% of the gap). In 59 cases from across this kind, a search with three times the starts found an HSE06 state that was over 0.1 eV lower (4% of a typical gap) at 10 of 195 charges, by up to 0.85 eV, though at none in a Mo or W dichalcogenide.", "definitions": "A defect counts as named while its guests stay near their sites and no other atom leaves its own by most of a bond. Other defects of the same atoms, such as swaps, weren't searched in full. Charge transition levels are thermodynamic, between the lowest shapes and spins found at each charge, and include the weakly screened energy of charging a sheet in vacuum. Of the band gaps, only the screened hybrid's and G₀W₀'s have that energy too, so a level just beyond another method's edge (a negative depth) can be inside a free sheet's gap. The screened hybrid's depths can be a few tenths of an eV too large, as its gap is mostly wider than G₀W₀'s and lacks spin–orbit coupling. A substrate or a dielectric would narrow the gap, and make donors and acceptors shallower. A carrier spreads over the cell if its mean weight on the outer half of the atoms is over 60% of that on all. A charge that is only such a carrier isn't counted, and a method that doesn't hold a charge has no value for its levels. A defect that is positive at mid-gap acts as a donor, and one that is negative as an acceptor, while a neutral one may still be a deep trap. There two charges are given where a level lies within 0.1 eV, and a neutral defect's spread carrier counts as given up. The screening length is 2π times the in-plane polarisability. One-electron levels are Kohn–Sham eigenvalues above that method's valence band, aligned by the far atoms with no charge correction. They're among the ten bands on either side of the last filled one, less those that spread over the cell. Without spin or spin–orbit coupling each holds two electrons. HSE06's solid reservoirs have r²SCAN+rVV10's cells, which are scaled to its own minimum unless they hold layers, chains or molecules. In a limit that is rich in one of the host's elements, the monolayer sets the other's, and no further compound is considered. A method in which the monolayer is unstable against its elements has no such limits. Heights count from the bent sheet, and nearest atoms are in Å from the defect's middle, with z along the normal. Moments are Hirshfeld's. A small v is a vacancy.", "notes": ["In HSE06 and r²SCAN+rVV10 neutral Ti_Se is metastable, since the same atoms are lower as another defect, which is described at the end. No barrier between them was calculated, and no other neutral value is of that form.", "Ti_Se(+2) is counted, in r²SCAN+rVV10 and the runs that start from it, with a net spin of 4 μB.", "Ti_Se(+1) is counted, in r²SCAN+rVV10 and the runs that start from it, with a net spin of 3 μB.", "Ti_Se(+1) has another spin within 0.05 eV in HSE06, so its spin is undecided.", "Ti_Se(0) is counted, in r²SCAN+rVV10 and the runs that start from it, with a net spin of 4 μB.", "Ti_Se(0) has another spin within 0.05 eV in HSE06, so its spin is undecided.", "Ti_Se(0) has opposed moments in HSE06, which favours them, so it may be a broken-symmetry stand-in for the true spin state. Its largest moment is 1.4 μB there, and 1.9 in r²SCAN+rVV10.", "At the charge -1, HSE06 didn't hold a further electron at the defect.", "At the charge -2, HSE06 didn't hold a further electron at the defect.", "The charge +3 wasn't tried, and may be stable too."], "host_values": {"lattice_constants_Å": {"HSE06": [3.792], "r²SCAN+rVV10": [3.793], "rev-vdW-DF2": [3.777]}, "bonds_in_HSE06_Å": {"Zr–Se": [2.69]}, "band_gap_eV": {"HSE06": 1.21, "screened hybrid": 1.82, "r²SCAN+rVV10": 0.84, "rev-vdW-DF2": 0.46, "r²SCAN+rVV10 with spin–orbit coupling": 0.69, "G₀W₀ from r²SCAN, on HSE06's structure": 1.74}, "valence_band_from_the_vacuum_eV": {"HSE06": -6.18, "screened hybrid": -6.5, "r²SCAN+rVV10": -5.99, "rev-vdW-DF2": -5.76, "r²SCAN+rVV10 with spin–orbit coupling": -5.83}, "static_screening_length_in_r²SCAN+rVV10_Å": 169.1, "carriers_trapped_by_the_perfect_sheet": {"about": "In the same cells and methods, the sheet with no defect was searched for a pair of holes or of electrons that traps itself, from joined atoms and broken bonds, and in HSE06 for a single carrier, from a few distortions. A positive depth means that they are lower trapped than in the band, and a negative one that the state is metastable. No barrier to trapping was calculated, and none of this was checked against a measurement.", "states": [{"carriers": "two holes", "structure_in_HSE06": "Of the host's atoms, these have drawn together: Se–Se from 3.79 to 2.39 Å. Of the host's atoms, these have drawn apart: Se–Zr from 2.69 to 3.69 Å (×2). The sheet bends by 0.3 Å across the cell.", "transition": "(+2/0)", "above_the_valence_band_eV": {"HSE06": -0.48, "screened hybrid": -0.25, "r²SCAN+rVV10": -0.73}}]}, "formation_energy_eV_per_formula_unit": {"HSE06": -4.71, "r²SCAN+rVV10": -4.49, "rev-vdW-DF2": -3.9}}, "formation_energy_when_neutral_eV": {"caution": "Some of these results are doubtful; see the notes after them.", "from hcp Ti and solid Se (P3_121)": {"HSE06": 3.9, "r²SCAN+rVV10": 4.0, "rev-vdW-DF2": 3.51}, "on the two limits": "They are lower bounds, since a guest's own compounds with the host's elements may form first, which can raise them by several eV.", "Zr-rich, with Ti from hcp Ti": {"HSE06": 1.55, "r²SCAN+rVV10": 1.76, "rev-vdW-DF2": 1.56}, "Se-rich, with Ti from hcp Ti": {"HSE06": 3.9, "r²SCAN+rVV10": 4.0, "rev-vdW-DF2": 3.51}, "notes_on_the_results": {"caution": ["A carrier spreads over the cell, so this value depends on the cell's size. In r²SCAN+rVV10 it moves by +0.33 eV from Γ to the zone's boundary. At the charge 0, r²SCAN+rVV10 has another shape or spin than HSE06, and rev-vdW-DF2 starts from that. At the charge 0 the same atoms were 0.8 eV lower as another defect, in HSE06, which isn't counted."]}}, "charge_with_the_Fermi_level_at_mid_gap": {"HSE06": "+2 or +1", "screened hybrid": "+2 or +1", "r²SCAN+rVV10": "+2 or +1", "rev-vdW-DF2": "+1"}, "charges_stable_within_the_gap": {"HSE06": [2, 1, 0], "screened hybrid": [2, 1, 0]}, "charge_transition_levels": [{"transition": "(+2/+1)", "caution": "Some of these results are doubtful; see the notes after them.", "from_the_vacuum_eV": {"HSE06": -5.49, "screened hybrid": -5.52, "r²SCAN+rVV10": -5.57, "rev-vdW-DF2": -5.72, "r²SCAN+rVV10 with spin–orbit coupling": -5.57}, "above_the_valence_band_eV": {"HSE06": 0.69, "screened hybrid": 0.98, "r²SCAN+rVV10": 0.42, "rev-vdW-DF2": 0.04, "r²SCAN+rVV10 with spin–orbit coupling": 0.27}, "below_the_conduction_band_eV": {"HSE06": 0.51, "screened hybrid": 0.84, "r²SCAN+rVV10": 0.42, "rev-vdW-DF2": 0.41, "r²SCAN+rVV10 with spin–orbit coupling": 0.42}, "notes_on_the_results": {"caution": ["In r²SCAN+rVV10, rev-vdW-DF2 and r²SCAN+rVV10 with spin–orbit coupling a carrier spreads over the cell, unlike in HSE06. At the charge +2, r²SCAN+rVV10 has another shape or spin than HSE06, and rev-vdW-DF2 starts from that. At the charge +1, r²SCAN+rVV10 has another shape or spin than HSE06, and rev-vdW-DF2 starts from that."]}}, {"transition": "(+1/0)", "caution": "Some of these results are doubtful; see the notes after them.", "from_the_vacuum_eV": {"HSE06": -5.16, "screened hybrid": -5.19, "r²SCAN+rVV10": -5.31, "rev-vdW-DF2": -5.46, "r²SCAN+rVV10 with spin–orbit coupling": -5.3}, "above_the_valence_band_eV": {"HSE06": 1.02, "screened hybrid": 1.31, "r²SCAN+rVV10": 0.68, "rev-vdW-DF2": 0.3, "r²SCAN+rVV10 with spin–orbit coupling": 0.53}, "below_the_conduction_band_eV": {"HSE06": 0.19, "screened hybrid": 0.51, "r²SCAN+rVV10": 0.16, "rev-vdW-DF2": 0.16, "r²SCAN+rVV10 with spin–orbit coupling": 0.16}, "notes_on_the_results": {"caution": ["A carrier spreads over the cell, so this is a shallow, band-like level whose depth is mostly set by the cell's size, above all in the screened hybrid. In r²SCAN+rVV10 it moves by +0.01 eV from Γ to the zone's boundary. At the charge +1, r²SCAN+rVV10 has another shape or spin than HSE06, and rev-vdW-DF2 starts from that. At the charge 0, r²SCAN+rVV10 has another shape or spin than HSE06, and rev-vdW-DF2 starts from that. At the charge 0 the same atoms were 0.8 eV lower as another defect, in HSE06, which isn't counted."]}}], "agreement_of_the_methods": "HSE06, r²SCAN+rVV10 and rev-vdW-DF2 agree on the sign of the formation energy from the elements, and span 0.49 eV, or 12% of the largest. HSE06, screened hybrid, r²SCAN+rVV10 and rev-vdW-DF2 agree on its charge at mid-gap, though a level lies close to there. From the vacuum, the 4 functionals' (+2/+1) levels span 0.23 eV, or 19% of HSE06's gap. From the vacuum, the 4 functionals' (+1/0) levels span 0.30 eV, or 25% of HSE06's gap.", "states": [{"charge": 2, "method": "HSE06", "net_spin_μB": 2, "structure": "One Ti lies 1.45 Å from the sheet's middle plane, with 3 Se at 2.50, 2.52 and 2.70 Å and 3 Zr at 2.97, 3.01 and 3.17 Å. A site of Se is empty, and around it Zr–Zr is 4.15, 4.19 and 4.62 Å, against 3.79 Å in the perfect sheet. The sheet bends by 0.3 Å across the cell.", "largest_moments_μB": ["Ti 1.58", "Zr 0.26", "Zr -0.16", "Zr 0.12", "Zr -0.08", "Se 0.05"], "Bader_charges_e": ["Ti +0.99"], "one_electron_levels_in_the_gap_eV": {"HSE06": ["0.01: up, filled, 65% on Se, 27% on Ti, 7% on Zr", "0.39: up, filled, 34% on Se, 34% on Zr, 32% on Ti", "0.75: down, filled, 55% on Zr, 30% on Se, 15% on Ti"], "r²SCAN+rVV10 with spin–orbit coupling": ["0.07: filled"]}, "charge_correction_eV": 1.76, "nearest_atoms": ["Ti 0.02 0.81 1.24", "Se 1.98 2.36 1.36", "Se -1.99 2.32 1.38", "Se -0.03 1.28 -1.42", "Zr 2.29 0.29 -0.59", "Zr -2.33 0.26 -0.58", "Zr -0.02 -3.19 -0.45", "Zr -0.01 3.70 -0.07", "Se 1.81 -3.95 1.30", "Se -1.84 -3.96 1.30", "Se 3.71 -0.80 1.28", "Se -3.75 -0.81 1.30", "Se 1.91 -1.95 -1.87", "Se -1.95 -1.96 -1.87"], "next_states_found": [{"higher_by_eV": {"HSE06": 0.01}, "net_spin_μB": 2, "structure": "One Ti lies 0.59 Å beyond the sheet's outer plane of atoms, bridging two atoms, with 2 Se at 2.57 Å and 3 Zr at 3.17 (×2) and 3.72 Å. A site of Se is empty, and around it Zr–Zr is 3.91 and 4.02 (×2) Å, against 3.79 Å in the perfect sheet. The sheet bends by 0.4 Å across the cell."}, {"higher_by_eV": {"HSE06": 0.08}, "net_spin_μB": 4, "structure": "One Ti lies 1.49 Å from the sheet's middle plane, with 3 Se at 2.49 (×2) and 2.69 Å and 3 Zr at 3.03 (×2) and 3.14 Å. A site of Se is empty, and around it Zr–Zr is 4.19 (×2) and 4.65 Å, against 3.79 Å in the perfect sheet. The sheet bends by 0.2 Å across the cell."}]}, {"charge": 1, "method": "HSE06", "net_spin_μB": 1, "structure": "One Ti lies 1.42 Å from the sheet's middle plane, with 3 Se at 2.51 (×2) and 2.69 Å and 3 Zr at 2.96 (×2) and 3.14 Å. A site of Se is empty, and around it Zr–Zr is 4.16 (×2) and 4.60 Å, against 3.79 Å in the perfect sheet. The sheet bends by 0.2 Å across the cell.", "largest_moments_μB": ["Ti 1.35", "Zr -0.16", "Zr -0.16", "Zr 0.13", "Zr -0.05", "Zr -0.05"], "Bader_charges_e": ["Ti +0.95"], "one_electron_levels_in_the_gap_eV": {"HSE06": ["0.08: up, filled, 59% on Se, 32% on Ti, 9% on Zr", "0.48: up, filled, 38% on Zr, 32% on Se, 30% on Ti", "0.75: down, filled, 56% on Zr, 25% on Se, 19% on Ti", "0.78: down, filled, 57% on Zr, 33% on Se, 10% on Ti"], "r²SCAN+rVV10 with spin–orbit coupling": ["0.09: filled", "0.54: filled"]}, "charge_correction_eV": 0.48, "nearest_atoms": ["Ti 0.00 0.81 1.21", "Se -1.98 2.33 1.36", "Se 1.98 2.33 1.36", "Se 0.00 1.29 -1.43", "Zr -2.30 0.30 -0.58", "Zr 2.30 0.30 -0.58", "Zr 0.00 -3.17 -0.43", "Zr 0.00 3.67 -0.06", "Se 1.83 -3.95 1.31", "Se -1.83 -3.95 1.31", "Se 3.73 -0.80 1.30", "Se -3.73 -0.80 1.30", "Se 1.94 -1.96 -1.86", "Se -1.94 -1.96 -1.86"], "next_states_found": [{"higher_by_eV": {"HSE06": 0.04}, "net_spin_μB": 3, "structure": "One Ti lies 0.43 Å outwards and 1.26 Å sideways from a site of Se, with 2 Se at 2.63 Å and 3 Zr at 2.99 (×2) and 3.71 Å. From it, that site's other neighbours are 1 Zr at 4.05 Å. The sheet bends by 0.4 Å across the cell."}, {"higher_by_eV": {"HSE06": 0.05}, "net_spin_μB": 3, "structure": "One Ti lies 1.45 Å from the sheet's middle plane, with 3 Se at 2.54 (×2) and 2.74 Å and 3 Zr at 2.97 (×2) and 3.18 Å. A site of Se is empty, and around it Zr–Zr is 4.17 (×2) and 4.62 Å, against 3.79 Å in the perfect sheet. The sheet bends by 0.2 Å across the cell."}]}, {"charge": 0, "method": "HSE06", "net_spin_μB": 0, "structure": "One Ti lies 1.41 Å from the sheet's middle plane, with 3 Se at 2.50 (×2) and 2.68 Å and 3 Zr at 2.95 (×2) and 3.13 Å. A site of Se is empty, and around it Zr–Zr is 4.15 (×2) and 4.61 Å, against 3.79 Å in the perfect sheet. The sheet bends by 0.2 Å across the cell.", "largest_moments_μB": ["Ti 1.35", "Zr -0.19", "Zr -0.19", "Zr 0.13", "Zr -0.06", "Zr -0.06", "Zr -0.05"], "Bader_charges_e": ["Ti +0.94"], "electrons_spread_over_the_cell": 1, "one_electron_levels_in_the_gap_eV": {"HSE06": ["0.06: up, filled, 59% on Se, 32% on Ti, 9% on Zr", "0.45: up, filled, 37% on Zr, 33% on Se, 30% on Ti", "0.75 (×2): down, filled, 56% on Zr, 29% on Se, 15% on Ti"], "r²SCAN+rVV10 with spin–orbit coupling": ["0.06: filled", "0.52: filled"]}, "nearest_atoms": ["Ti 0.00 0.81 1.21", "Se -1.98 2.33 1.37", "Se 1.98 2.33 1.37", "Se 0.00 1.28 -1.43", "Zr -2.30 0.29 -0.56", "Zr 2.30 0.29 -0.56", "Zr 0.00 -3.16 -0.41", "Zr 0.00 3.67 -0.06", "Se 1.83 -3.96 1.32", "Se -1.83 -3.96 1.32", "Se 3.74 -0.80 1.31", "Se -3.74 -0.80 1.31", "Se 1.94 -1.96 -1.86", "Se -1.94 -1.96 -1.86"], "next_states_found": [{"higher_by_eV": {"HSE06": 0.0}, "net_spin_μB": 2, "structure": "One Ti lies 1.41 Å from the sheet's middle plane, with 3 Se at 2.50 (×2) and 2.69 Å and 3 Zr at 2.95 (×2) and 3.12 Å. A site of Se is empty, and around it Zr–Zr is 4.15 (×2) and 4.60 Å, against 3.79 Å in the perfect sheet. The sheet bends by 0.2 Å across the cell."}, {"higher_by_eV": {"HSE06": 0.03}, "net_spin_μB": 2, "structure": "One Ti lies 0.42 Å outwards and 1.30 Å sideways from a site of Se, with 2 Se at 2.62 Å and 3 Zr at 2.97 (×2) and 3.63 Å. From it, that site's other neighbours are 1 Zr at 4.08 Å. The sheet bends by 0.3 Å across the cell."}]}], "lowest_neutral_shapes_of_the_search": [{"method": "r²SCAN+rVV10, roughly, in the small cell", "above_the_lowest_eV": 0.0, "net_spin_μB": 2, "structure": "One Ti lies 1.39 Å from the sheet's middle plane, in a hollow, with 3 Se at 2.48 (×2) and 2.64 Å and 3 Zr at 2.92 (×2) and 3.06 Å. A site of Se is empty, and around it Zr–Zr is 4.09, 4.14 and 4.59 Å, against 3.79 Å in the perfect sheet."}, {"method": "r²SCAN+rVV10, roughly, in the small cell", "above_the_lowest_eV": 0.07, "net_spin_μB": 2, "structure": "One Ti lies 0.46 Å beyond the sheet's outer plane of atoms, with 2 Se at 2.58 and 2.60 Å and 3 Zr at 2.96 (×2) and 3.54 Å. A site of Se is empty, and around it Zr–Zr is 3.72, 3.87 and 3.93 Å, against 3.79 Å in the perfect sheet."}, {"method": "r²SCAN+rVV10, roughly, in the small cell", "above_the_lowest_eV": 0.19, "net_spin_μB": 0, "structure": "One Ti lies 1.34 Å from the sheet's middle plane, in a hollow, with 3 Se at 2.49 (×2) and 2.65 Å and 3 Zr at 2.88 (×2) and 3.03 Å. A site of Se is empty, and around it Zr–Zr is 3.86, 3.94 and 4.45 Å, against 3.79 Å in the perfect sheet."}, {"method": "r²SCAN+rVV10, roughly, in the small cell", "above_the_lowest_eV": 0.28, "net_spin_μB": 6, "structure": "One Ti lies 0.35 Å beyond the sheet's outer plane of atoms, bridging two atoms, with 2 Se at 2.54 Å and 3 Zr at 3.04 (×2) and 3.38 Å. A site of Se is empty, and around it Zr–Zr is 4.16 (×2) and 4.18 Å, against 3.79 Å in the perfect sheet."}], "the_same_neutral_atoms_as_another_defect": {"lower_by_eV": {"HSE06": 0.76, "r²SCAN+rVV10": 0.77}, "method": "HSE06", "net_spin_μB": 0, "structure": "One Ti lies 0.74 Å beyond the sheet's outer plane of atoms, in line with a site of Se on the sheet's far side along the normal, with 3 Se at 2.42 Å and 3 Zr at 2.97 and 3.05 (×2) Å. A site of Se is empty, and around it Zr–Zr is 4.38 and 4.45 (×2) Å, against 3.79 Å in the perfect sheet. Of the host's atoms, these have drawn together: Zr–Zr from 3.79 to 3.41 Å (×2). The sheet bends by 0.2 Å across the cell."}, "run_times": ["r²SCAN+rVV10 single point in our DFT code (36 atoms): 15 s on 4 vCPUs (AMD EPYC).", "r²SCAN+rVV10 rough relaxations of the search, up to eight in turn, in our DFT code, 19 runs (36 atoms): 84 to 2,190 s each on 4 vCPUs (AMD EPYC 9755).", "relaxations with a learned potential, and not DFT (36 atoms): 5 s on one shared H100.", "r²SCAN+rVV10 single point in our DFT code, 5 runs (108 atoms): 42 to 523 s each on 16 vCPUs (AMD EPYC, AMD EPYC 9755).", "r²SCAN+rVV10 relaxation in our DFT code, 18 runs (108 atoms): 207 to 1,055 s each on 16 vCPUs (AMD EPYC 9755, Intel Xeon 6975P-C).", "HSE06 single point in our DFT code (108 atoms): 16 s on one H200.", "HSE06 relaxation in our DFT code, 21 runs (108 atoms): 14 to 49 s each on one H100.", "r²SCAN+rVV10 search for a lower electronic state in our DFT code, 7 runs (108 atoms): 563 to 1,809 s each on 16 vCPUs (AMD EPYC 9755, Intel Xeon 6975P-C).", "HSE06 search for a lower electronic state in our DFT code, 9 runs (108 atoms): 53 to 205 s each on one H100.", "screened hybrid single point in our DFT code (108 atoms): 32 s on one H200.", "screened hybrid single point with a search for a lower electronic state in our DFT code, 3 runs (108 atoms): 157 to 194 s each on one H100.", "rev-vdW-DF2 single point in our DFT code (108 atoms): 57 s on 16 vCPUs (AMD EPYC).", "rev-vdW-DF2 relaxation with a search for a lower electronic state in our DFT code, 3 runs (108 atoms): 426 to 829 s each on 16 vCPUs (AMD EPYC 9755).", "r²SCAN+rVV10 spin–orbit single point in our DFT code (108 atoms): 15 s on one H200.", "r²SCAN+rVV10 spin–orbit single point with a search for a lower electronic state in our DFT code, 3 runs (108 atoms): 80 to 84 s each on one H100."]}